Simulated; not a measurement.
{"formula": "CH3NdO7S", "space_group": "P4_3", "property": "orbital make-up of the electronic states", "method": {"name": "r²SCAN+rVV10, with Löwdin's projections of the states", "program": "our DFT code", "known_error": "In our tests on 61 crystals, our DFT code and VASP agreed within 0.05 eV on a centre and 1 point on a share nine times in ten, but another choice of orbitals often changes a share by 10 to 60% of itself, and typically moves a centre by 0.1 eV, or by 0.3 for an early metal's d and 0.7 for a metal's p."}, "notes": ["Our DFT code projects the states on free atoms' orbitals, made orthogonal by Löwdin's method, and our own script averages over energy, so counts and shares are approximate.", "A shell's centre is the mean energy of the middle 80% of its filled states, over all its element's atoms, and its marks are the means around their 10% and 90% points. Its count includes its share of the bonds, so a formally empty shell has one too.", "What a shell has below the lowest energy that is counted, as in the 2s bands of N, O and F, is left out, so its count can be short.", "Energies are from the valence-band top, and states are counted down to −12 eV. A shell may have gaps between its marks, so its centre is a mean and needn't be a level. Weight in a distant band can pull a mark far out, and the centre too.", "The shares of the highest filled and the lowest empty state are means over any states that are degenerate with them. Those within 0.3 eV can differ, since a flatter band nearby can outweigh that state.", "The rest of the states lies in shells that aren't named, such as most elements' outer s, or in no orbital, as between the atoms. Most metals' empty p shells aren't projected on, so their neighbours' counts and shares take in part of that weight.", "The d shell of Nd is wide enough to take in part of the neighbours' states, so its weight in the filled states can be too high.", "The remaining notes are on the crystal's structure and ground state.", "Nd is calculated as trivalent, with its 4f electrons held in the core, so their moment and levels are left out. Its PAW file is pslibrary's, regenerated with an added f projector that was set by agreement with VASP.", "The gap in r²SCAN+rVV10 is usually too narrow, but the 4f levels that are left out, above all Pr's and Tb's, can really lie inside a wide gap, and make the real one narrower still."], "structure": {"cell": {"a": 6.879, "c": 11.581}, "sites": [["Nd", "4a", 0.1106, 0.3566, 0], ["H", "4a", 0.0077, 0.8401, 0.9567], ["H", "4a", 0.1697, 0.5958, 0.7742], ["H", "4a", 0.373, 0.5369, 0.82], ["C", "4a", 0.0954, 0.8476, 0.0356], ["S", "4a", 0.2538, 0.3852, 0.3105], ["O", "4a", 0.0126, 0.8533, 0.3235], ["O", "4a", 0.1316, 0.3338, 0.2105], ["O", "4a", 0.1337, 0.4645, 0.4037], ["O", "4a", 0.1403, 0.6938, 0.0875], ["O", "4a", 0.2087, 0.6485, 0.6033], ["O", "4a", 0.2393, 0.5631, 0.8446], ["O", "4a", 0.3989, 0.5353, 0.2762]], "relaxed_in": "r²SCAN+rVV10", "starting_structure": "a measured one from the Crystallography Open Database"}, "values": {"filled_shells": {"Nd 5d": {"electrons_per_atom": 1.1, "centre_eV": -3.9, "lower_mark_eV": -7.5, "upper_mark_eV": -1.0}, "H 1s": {"electrons_per_atom": 0.5, "centre_eV": -6.14, "lower_mark_eV": -8.9, "upper_mark_eV": -1.1}, "C 2p": {"electrons_per_atom": 1.9, "centre_eV": -5.89, "lower_mark_eV": -8.9, "upper_mark_eV": -3.7}, "S 3p": {"electrons_per_atom": 1.2, "centre_eV": -6.08, "lower_mark_eV": -6.7, "upper_mark_eV": -4.0}, "O 2p": {"electrons_per_atom": 4.8, "centre_eV": -2.96, "lower_mark_eV": -6.8, "upper_mark_eV": -0.5}}, "shares_within_0.3_eV_of_the_valence_band_top_percent": {"O 2p": 97, "Nd 5d": 1, "the rest": 1}, "shares_within_0.3_eV_of_the_conduction_band_bottom_percent": {"C 2p": 53, "O 2p": 29, "Nd 5d": 12, "the rest": 6}, "shares_of_the_highest_filled_state_percent": {"O 2p": 98, "the rest": 1}, "shares_of_the_lowest_empty_state_percent": {"C 2p": 53, "O 2p": 30, "Nd 5d": 10, "H 1s": 1, "the rest": 6}}, "ground_state": {"method": "r²SCAN+rVV10", "program": "our DFT code", "energy_above_hull_meV_per_atom": 34, "magnetic_order_without_4f_moments": "none"}, "run_times": {"this_property": ["Our DFT code, r²SCAN+rVV10 single point with density of states (52 atoms, 48 k-points, 320-point k-mesh for the density of states): 2.4 min on 16 vCPUs (AMD EPYC)."]}}